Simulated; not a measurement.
{"formula": "Ca3Be6(B3O10)(BO3)2F", "space_group": "P6_3/m", "property": "band gap", "method": {"name": "HSE06, without phonons or spin–orbit coupling, but for the values that name the coupling", "program": "dft"}, "structure": {"cell": {"a": 8.964, "c": 7.74}, "sites": [["Ca", "6h", 0.0476, 0.5106, 0.25], ["Be", "12i", 0.1438, 0.8207, 0.5714], ["B", "4f", "1/3", "2/3", 0.5551], ["B", "6h", 0.0883, 0.8914, 0.25], ["O", "2a", 0, 0, 0.25], ["O", "6h", 0.2886, 0.2336, 0.25], ["O", "12i", 0.0645, 0.2666, 0.0999], ["O", "12i", 0.1757, 0.6584, 0.5566], ["F", "2c", "1/3", "2/3", 0.25]], "relaxed_in": "r²SCAN", "starting_structure": "a measured one from the Crystallography Open Database"}, "values": {"band_gap_eV": 7.73, "gap_type": "direct", "valence_top_at": "M", "conduction_bottom_at": "M", "least_direct_gap_eV": 7.73, "band_gap_with_spin_orbit_eV": 7.73}, "ground_state": {"method": "r²SCAN", "program": "dft", "energy_above_hull_meV_per_atom": 0, "band_gap_eV": 6.47, "magnetic_order": "none"}, "notes_on_the_results": {"notes": ["The valence bands are as high at K, to within 0.01 eV.", "Spin–orbit coupling doesn't change the gap in r²SCAN on this structure, and so is taken not to change HSE06's."], "on_the_method": {"known_error": "In our tests on 19 crystals other than halides to which it gave over 6 eV, HSE06 missed the measured gap, mostly an edge of absorption, by 0.65 eV on average, and was usually too narrow."}}, "run_times": {"this_property": ["HSE06 single point with band energies (62 atoms, 3×3×3 k-mesh, bands at 4 k-points): 50 s on 16 vCPUs (AMD EPYC).", "r²SCAN+SOC single point with band energies (62 atoms, 3×3×3 k-mesh, with a search for the band edges over many further k-points): 32 s on 16 vCPUs (AMD EPYC).", "Together these used 22 vCPU-minutes.", "Of these, the runs added for a study of the band edges with spin–orbit coupling (methods run: r²SCAN+SOC) used 8.5 vCPU-minutes.", "A calculation may also rest on runs that weren't added for it."]}}